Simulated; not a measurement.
{"formula": "Rb2Mg3Cl8", "space_group": "C2/m", "property": "orbital make-up of the electronic states", "method": {"name": "r²SCAN+rVV10, with Löwdin's projections of the states", "program": "our DFT code", "known_error": "In our tests on 61 crystals, our DFT code and VASP agreed within 0.05 eV on a centre and 1 point on a share nine times in ten, but another choice of orbitals often changes a share by 10 to 60% of itself, and typically moves a centre by 0.1 eV, or by 0.3 for an early metal's d and 0.7 for a metal's p."}, "notes": ["Our DFT code projects the states on free atoms' orbitals, made orthogonal by Löwdin's method, and our own script averages over energy, so counts and shares are approximate.", "A shell's centre is the mean energy of the middle 80% of its filled states, over all its element's atoms, and its marks are the means around their 10% and 90% points. Its count includes its share of the bonds, so a formally empty shell has one too.", "Energies are from the valence-band top, and states are counted down to −17 eV. A shell may have gaps between its marks, so its centre is a mean and needn't be a level. Weight in a distant band can pull a mark far out, and the centre too.", "The shares of the highest filled and the lowest empty state are means over any states that are degenerate with them. Those within 0.3 eV can differ, since a flatter band nearby can outweigh that state.", "These states are calculated without spin–orbit coupling, which would split Rb 4p.", "The remaining notes are on the crystal's structure and ground state.", "The gap of a halide in r²SCAN+rVV10 is typically 25 to 35% too narrow, by our tests."], "caution": "Some of these results are doubtful; see the notes after them.", "values": {"filled_shells": {"Rb 4p": {"electrons_per_atom": 6.0, "centre_eV": -8.47, "lower_mark_eV": -8.6, "upper_mark_eV": -8.4}, "Cl 3p": {"electrons_per_atom": 5.8, "centre_eV": -1.29, "lower_mark_eV": -2.7, "upper_mark_eV": -0.3}}, "shares_within_0.3_eV_of_the_valence_band_top_percent": {"Cl 3p": 99, "the rest": 1}, "shares_within_0.3_eV_of_the_conduction_band_bottom_percent": {"Cl 3p": 2, "the rest": 98}, "shares_of_the_highest_filled_state_percent": {"Cl 3p": 99, "the rest": 1}, "shares_of_the_lowest_empty_state_percent": {"Cl 3p": 1, "the rest": 99}}, "structure": {"cell": {"a": 15.525, "b": 7.48, "c": 6.45, "beta": 107.22}, "sites": [["Rb", "4i", 0.2624, 0, 0.83], ["Mg", "2a", 0, 0, 0], ["Mg", "4h", 0, 0.2609, 0.5], ["Cl", "4i", 0.0929, 0, 0.3965], ["Cl", "4i", 0.3981, 0, 0.5486], ["Cl", "8j", 0.0908, 0.2318, 0.8871]], "relaxed_in": "r²SCAN+rVV10", "starting_structure": "a calculated one from the Alexandria database"}, "ground_state": {"method": "r²SCAN+rVV10", "program": "our DFT code", "energy_above_hull_meV_per_atom": 37, "magnetic_order": "none"}, "notes_on_the_results": {"notes": ["The highest energy at which Rb 4p holds most of the states is −8.34 eV, and the next band begins 5.10 eV above that.", "The rest of the states lies in shells that aren't named, such as most elements' outer s, or in no orbital, as between the atoms. At the conduction-band bottom it is so large that the named shells are a poor description. Most metals' empty p shells aren't projected on, so their neighbours' counts and shares take in part of that weight."]}, "run_times": {"this_property": ["Our DFT code, r²SCAN+rVV10 single point with density of states (13 atoms, 4×4×4 k-mesh, 9×9×9 k-mesh for the density of states): 47 s on 16 vCPUs (Intel Xeon)."]}}